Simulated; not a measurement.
{"formula": "BaSr3O4", "space_group": "Cmmm", "property": "lattice thermal conductivity", "of": {"temperature_K": 300}, "method": {"name": "the phonons' Boltzmann equation with three-phonon, four-phonon and isotope scattering, and wave-like tunnelling between branches, on forces from r²SCAN", "program": "The DFT code, phono3py 4.13 and FourPhonon 1.3, with our own scripts for the force constants", "known_error": "In our test of r²SCAN near 300 K on 7 crystals with such strongly damped phonons, it was typically a factor of 1.4 from the measured value, and mostly too low."}, "notes": ["Ba and Sr are ordered here on sites with like surroundings, over which a real sample may mix them at random. The conductivity is the ordered model's. Scattering by disorder is left out, so the disordered alloy's may be several times lower, above all where it mixes unlike masses.", "The conductivity is a mean over directions, for the perfect lattice as it is at 0 K, whether or not that survives to this temperature.", "The force constants were fitted to the forces in 140 randomly displaced supercells, with Born charges found by perturbation theory with r²SCAN.", "The strongest bonds set the cubic forces' share, which says little of a loosely held atom.", "The carriers' medians are weighted by the heat that each mode carries, and that of the free path needn't be the product of the other two. These medians follow whichever modes still carry the heat, so more scattering can raise them.", "Branches are counted from the lowest at each wavevector.", "The phonons' mesh has 1,530 wavevectors, and a listed mode's share of the heat is that of all its equivalent wavevectors together. The modes nearest Γ also stand for the longer waves that the mesh misses, so their shares, and those of the lowest frequencies, depend on the mesh.", "Tunnelling between branches is in the conductivity, and is left out of the shares of the heat and of the medians.", "The grains' walls are taken to scatter every phonon. The values by axis within one grain have the bulk crystal's tunnelling.", "An element's sites are numbered in the order in which the structure lists them.", "Wavevectors q are in the reciprocal axes of the conventional cell.", "The remaining notes are on the crystal's structure and ground state.", "The gap in r²SCAN is typically 20 to 30% too narrow, by our tests."], "caution": "Some of these results are doubtful; see the notes after them.", "values": {"conductivity_W_per_m_K": 4.2, "conductivity_by_axis_W_per_m_K": {"a": 4.1, "b": 3.9, "c": 4.7}, "isotopically_pure_conductivity_W_per_m_K": 4.2, "conductivity_in_100_nm_grains_W_per_m_K": 2.8, "conductivity_by_axis_within_one_100_nm_grain_W_per_m_K": {"a": 2.7, "b": 2.5, "c": 3.1}, "frequency_below_which_heat_is_carried_in_100_nm_grains_cm-1": {"50%": 75, "90%": 251}, "percent_of_heat_by_the_lowest_three_branches_in_100_nm_grains": 59, "lattice_thermal_diffusivity_mm2_per_s": 2.0, "isochoric_heat_capacity_MJ_per_m3_K": 2.07, "heat_carriers": {"median_free_path_nm": 33, "median_speed_km_per_s": 2.9, "median_lifetime_ps": 11, "percent_of_heat_capacity_that_carries_half_the_heat": 0.65}, "frequency_below_which_heat_is_carried_cm-1": {"50%": 51, "90%": 172}, "percent_of_heat_by_frequency_cm-1": {"0 to 50": 48, "50 to 100": 29, "100 to 150": 11, "150 to 200": 5, "200 to 250": 2, "250 to 300": 1, "over 300": 5}, "percent_of_heat_by_branch": {"1": 32, "2": 25, "3": 17, "4": 2, "5": 2, "6": 2, "7 to 24": 20}, "modes_that_carry_the_most_heat": [{"branch": 1, "at": "q = (0, 0, 1/17)", "equivalent_wavevectors": 2, "frequency_cm-1": 16, "speed_km_per_s": 3.0, "lifetime_ps": 280, "percent_of_heat": 4.1}, {"branch": 1, "at": "q = (0, 1/5, 0)", "equivalent_wavevectors": 2, "frequency_cm-1": 19, "speed_km_per_s": 2.9, "lifetime_ps": 200, "percent_of_heat": 3.4}, {"branch": 1, "at": "q = (1/9, 0, 1/17)", "equivalent_wavevectors": 4, "frequency_cm-1": 22, "speed_km_per_s": 2.9, "lifetime_ps": 140, "percent_of_heat": 3.1}, {"branch": 2, "at": "q = (0, 1/5, 0)", "equivalent_wavevectors": 2, "frequency_cm-1": 19, "speed_km_per_s": 2.9, "lifetime_ps": 180, "percent_of_heat": 3.1}, {"branch": 1, "at": "q = (1/9, 1/5, 1/17)", "equivalent_wavevectors": 8, "frequency_cm-1": 29, "speed_km_per_s": 2.9, "lifetime_ps": 67, "percent_of_heat": 3.1}, {"branch": 2, "at": "q = (1/9, 0, 1/17)", "equivalent_wavevectors": 4, "frequency_cm-1": 22, "speed_km_per_s": 2.9, "lifetime_ps": 130, "percent_of_heat": 3.1}, {"branch": 1, "at": "q = (1/9, 0, 0)", "equivalent_wavevectors": 2, "frequency_cm-1": 15, "speed_km_per_s": 3.0, "lifetime_ps": 220, "percent_of_heat": 3.0}, {"branch": 3, "at": "q = (1/9, 1/5, 0)", "equivalent_wavevectors": 4, "frequency_cm-1": 43, "speed_km_per_s": 5.2, "lifetime_ps": 20, "percent_of_heat": 1.8}], "heat_capacity_weighted_anharmonic_linewidth_percent_of_frequency": 4.3, "cubic_forces_at_classical_thermal_displacements_percent_of_harmonic": 16, "four_phonon_percent_of_heat_carrying_phonons_scattering": 12, "tunnelling_percent_of_conductivity": 7}, "structure": {"cell": {"a": 7.45, "b": 10.521, "c": 3.715}, "sites": [["Ba", "2a", 0, 0, 0], ["Sr", "2b", 0.5, 0, 0], ["Sr", "4f", 0.25, 0.25, 0.5], ["O", "4h", 0.261, 0, 0.5], ["O", "4i", 0, 0.255, 0]], "relaxed_in": "r²SCAN", "starting_structure": "a calculated one from the Alexandria database"}, "ground_state": {"method": "r²SCAN", "program": "dft", "energy_above_hull_meV_per_atom": 26, "magnetic_order": "none"}, "notes_on_the_results": {"notes": ["The conductivity would be 13% higher without four-phonon scattering, and unchanged in the relaxation-time approximation.", "Our own correction for the longest sound waves, which phono3py's mesh samples poorly, gives 12% of the conductivity.", "Tunnelling isn't calculated again for the mean values without four-phonon scattering, with one isotope of each element and in grains, but is held at 0.31 W/(m K).", "By the fitted force constants, the lowest optical mode at Γ is 84 cm⁻¹, moving the atoms mostly along c, with 66% of its kinetic energy on Ba and 29% on Sr (21% on Sr1); and the lowest mode of the waves that double the cell, at q = (1/2, 1/2, 0), is 63 cm⁻¹, moving the atoms mostly along c, with 75% of its kinetic energy on Ba and 23% on Sr (23% on Sr2).", "At 300 K its phonons are strongly damped. Heat then also shifts their frequencies, which is left out, and can change the value by a third or more.", "A separate calculation of its harmonic spectrum, by frozen waves, found no imaginary mode at its own wavevectors.", "The remaining notes are on the crystal's structure and ground state.", "Learned potentials relaxed some other structures of this formula and put them higher, and DFT didn't calculate them, so one may still be lower."]}, "run_times": {"this_property": ["Drawing of randomly displaced supercells: 1 s on 4 vCPUs (AMD EPYC).", "r²SCAN single point, 144 runs: from 9 s (32 atoms, 4 k-points) to 32 s (40 atoms, 8 k-points) on 4 vCPUs (AMD EPYC), summing to 43 min.", "r²SCAN DFPT permittivity and Born charges with their ground state (8 atoms, 54 k-points, further k-points of its own for the field's response): 22 s on 4 vCPUs (AMD EPYC).", "phono3py and FourPhonon, phonon Boltzmann transport with three-phonon scattering and randomly sampled four-phonon processes, after a fit of force constants to given forces (8 atoms, 1,530 three-phonon q-points): 4.6 min on 16 vCPUs (AMD EPYC).", "Together these used 4.1 vCPU-hours."]}}